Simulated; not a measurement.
{"formula": "RbTlCu2Br4", "space_group": "I222", "property": "effective masses", "method": {"name": "r²SCAN+rVV10 without spin–orbit coupling or phonons, as the bare bands' conductivity masses, averaged over each edge's carriers at 300 K", "program": "The DFT code and BoltzTraP2 26.3.1", "known_error": "Without spin–orbit coupling, masses in compounds of Tl, Pb, Bi, Po or At can be far off, and in our tests on two lead chalcogenides were about four times the measured ones or more."}, "notes": ["A carrier's mass is the harmonic mean over directions.", "The distance to the next band is the least at one k-point, among the states within 0.1 eV of the edge.", "Spin–orbit coupling on its heavy atoms can change the masses markedly.", "Coordinates of k are in the reciprocal axes of the conventional cell.", "The remaining notes are on the crystal's structure and ground state.", "r²SCAN binds monovalent Cu in halides too weakly against divalent Cu and the metal, by 0.3 to 0.5 eV for each Cu atom in our tests against measurement. So it makes the real CuCl, CuBr and CuI unstable, and halides with less Cu too stable.", "r²SCAN+rVV10 puts Cu's and Ag's filled d levels too high, so such a compound's gap is typically 1 to 2 eV too narrow, and can close.", "With spin–orbit coupling a gap in r²SCAN+rVV10 is usually too narrow, so it needn't be nearer the real one than the gap without."], "values": {"electron_mass_mₑ": 2.7, "electron_masses_by_direction_mₑ": {"along c": 2.4, "along a": 2.5, "along b": 3.4}, "electron_density_of_states_mass_mₑ": 4.3, "effective_density_of_conduction_states_at_300_K_per_cm3": 2.2e+20, "conduction_bottom_at": "near k = (0, 0.11, 0)", "distance_to_the_next_conduction_band_eV": 1.03, "hole_mass_mₑ": 2.5, "hole_masses_by_direction_mₑ": {"along b": 2.1, "along a": 2.3, "along c": 3.7}, "hole_density_of_states_mass_mₑ": 2.5, "effective_density_of_valence_states_at_300_K_per_cm3": 9.9e+19, "valence_top_at": "zone-boundary point k = (0, 1, 0)", "distance_to_the_next_valence_band_eV": 0.33}, "structure": {"cell": {"a": 7.773, "b": 7.942, "c": 7.817}, "sites": [["Rb", "2a", 0, 0, 0], ["Tl", "2c", 0, 0, 0.5], ["Cu", "4j", 0, 0.5, 0.1675], ["Br", "8k", 0.2019, 0.3031, 0.7768]], "relaxed_in": "r²SCAN+rVV10", "starting_structure": "a calculated one from the Alexandria database"}, "ground_state": {"method": "r²SCAN+rVV10", "program": "dft", "energy_above_hull_meV_per_atom": 50, "magnetic_order": "none"}, "run_times": {"this_property": ["r²SCAN+rVV10 single point with band energies, 2 runs (8 atoms, 32 k-points): 10 s (bands at 1 k-point) and 30 s (bands at 46 k-points) on 4 vCPUs (Intel Xeon).", "r²SCAN+rVV10 single point with band energies, 4 runs (8 atoms, 32 k-points): from 11 s (bands at 320 k-points) to 39 s (bands at 260 k-points) on 16 vCPUs, summing to 1.7 min.", "BoltzTraP2, band interpolation and Boltzmann transport (8 atoms, 5 bands, 534 irreducible k-points): 6 s on 4 vCPUs (Intel Xeon).", "Together these used 30 vCPU-minutes."]}}